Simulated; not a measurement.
{"formula": "Sr2EuCu2GaO7", "space_group": "Ima2", "property": "band gap", "method": {"name": "HSE06, without phonons or spin–orbit coupling", "program": "dft", "known_error": "In our tests on 44 magnetic insulators of 3d metals, HSE06 missed the measured gap, mostly an edge of absorption, by 0.7 eV on average, and was usually too wide."}, "notes": ["The least direct gap is taken within one spin.", "HSE06 can hold up moments and open a false gap in a compound of more than divalent copper that is really a metal.", "Excitations within a partly filled d shell can absorb light far below this gap.", "HSE06 with spin–orbit coupling isn't set up here for magnets.", "Spin–orbit coupling, which is left out, splits a partly filled f shell, and may change this gap markedly.", "Coordinates of k are in the reciprocal axes of the conventional cell.", "The remaining notes are on the crystal's structure and ground state.", "r²SCAN puts Eu's filled 4f levels too high, which narrows the gap of a compound of divalent Eu or closes it, and its volume can be 5% too small. It also binds trivalent Eu too weakly, by about 0.6 eV for each Eu atom beyond its usual error, in our test against measurement.", "r²SCAN can choose the wrong magnetic order, or give one to a crystal that really has none."], "caution": "The crystal's structure or ground state is in some doubt; see the notes after the results.", "values": {"band_gap_eV": 2.57, "gap_type": "indirect", "valence_top_at": "zone-boundary point k = (0.5, 0.5, 0)", "conduction_bottom_at": "zone-boundary point k = (0, 0.5, 0.5)", "least_direct_gap_eV": 2.61, "least_direct_gap_at": "zone-boundary point k = (0.5, 0.5, 0)", "band_gap_with_spin_orbit_eV": null}, "structure": {"cell": {"a": 22.982, "b": 5.494, "c": 5.392}, "sites": [["Sr", "8c", 0.1516, 0.0158, 0], ["Eu", "4a", 0, 0, 0.0028], ["Cu", "8c", 0.0735, 0.5009, 0.0031], ["Ga", "4b", 0.25, 0.5701, 0.9616], ["O", "4b", 0.25, 0.6199, 0.6133], ["O", "8c", 0.0643, 0.2485, 0.2519], ["O", "8c", 0.067, 0.7502, 0.7536], ["O", "8c", 0.1766, 0.0436, 0.5255]], "relaxed_in": "r²SCAN", "starting_structure": "a calculated one from the Materials Project"}, "ground_state": {"method": "r²SCAN", "program": "dft", "energy_above_hull_meV_per_atom": 0, "band_gap_eV": 0.21, "magnetic_order": "ferrimagnetic"}, "notes_on_the_results": {"notes": ["Both edges belong to the majority spin.", "The remaining notes are on the crystal's structure and ground state.", "Its Eu has a moment of about 6 μB, which marks it as trivalent, or nearly so. The real trivalent ion has no moment in its ground state, since its orbital moment, which is left out here, cancels its spin. r²SCAN also puts its one empty majority-spin 4f level at or just above the Fermi level, which closes any real gap or makes it far too narrow."]}, "run_times": {"this_property": ["HSE06 single point with band energies (26 atoms, 25 k-points, bands at 8 k-points, spin-polarised): 2.1 min on 16 vCPUs (AMD EPYC)."]}}